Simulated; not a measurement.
{"formula": "NbVInC", "space_group": "P-3m1", "property": "magnetic moments under pressure", "method": {"name": "r²SCAN, from cells of slightly less and more volume with the shape and atoms relaxed, at 0 K", "program": "dft", "known_error": "In our tests of r²SCAN on three strongly magnetic metals, the net moment's fall with pressure was within 12% of the measured one in two of them, but three times too small in YFe₂, and in 29 crystals whose d ln m/d ln V was 1 or more, another meta-GGA found no magnetic order in half, and typically differed by a factor of two in the rest."}, "caution": "The crystal's structure or ground state is in some doubt; see the notes after the results.", "structure": {"cell": {"a": 3.121, "c": 13.888}, "sites": [["Nb", "2d", "1/3", "2/3", 0.0879], ["V", "2d", "1/3", "2/3", 0.4299], ["In", "2d", "1/3", "2/3", 0.736], ["C", "1a", 0, 0, 0], ["C", "1b", 0, 0, 0.5]], "relaxed_in": "r²SCAN", "starting_structure": "a calculated one, made by putting other elements into a structure from the Materials Project or the Crystallography Open Database and relaxing it with the learned potential PET-OMat"}, "values": {"log_moment_slope_with_log_volume": 13.5, "hydrostatic_bulk_modulus_GPa": 158}, "ground_state": {"method": "r²SCAN", "program": "dft", "energy_above_hull_meV_per_atom": 17, "magnetic_order": "antiferromagnetic", "kind_of_order_is_decided_in_this_method": false}, "notes_on_the_results": {"notes": ["With 2% less and more volume (steps of 0.02 in ln V), and the shape and atoms relaxed, in the same magnetic order, the pressure changes by +3.32 and −3.00 GPa, which is a bulk modulus of 158 GPa. Each 1% of volume changes a by 0.32% and c by 0.36%.", "The integral of the spin density's size, which is 0.11 μB per atom, changes by −28.82% when squeezed and by +24.99% when stretched, so d ln m/d ln V is 13.45.", "The remaining notes are on the crystal's structure and ground state.", "The magnetic order is undecided, since the lowest states are too close to rank with confidence. DFT often gives a metal weak moments that the real one lacks, so this one's may not be real."]}, "run_times": {"this_property": ["r²SCAN relaxation in a fixed cell, 6 runs (16 atoms, 512 k-points, spin-polarised): from 15 s (2 steps) to 42 s (5 steps) on 16 vCPUs (AMD EPYC), summing to 2.8 min."]}}